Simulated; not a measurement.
{"formula": "LiBO2", "space_group": "I-42d", "property": "point defect", "of": {"defect": "Li vacancy"}, "method": {"name": "r²SCAN supercell at one k-point, searched from several starting structures in PBEsol, corrected for its size, and set against HSE06's band edges", "program": "VASP 6.6.1, with our DFT code for the band edges and the permittivity, and pydefect 0.10.1 for the correction", "known_error": "This sort of defect wasn't checked systematically, but donors' levels deeper than 0.1 eV were 0.4 eV from measured ones on average, and anion vacancies' 0.6 eV, and localised holes were up to 0.8 eV too deep; formation energies were 0.5 eV off for Schottky and Frenkel pairs, nearly all in halides, and a like calculation of neutral oxygen vacancies was 0.8 eV off."}, "notes": ["Charges from +3 to −1 were calculated, in a supercell of 128 atoms whose images lie 10.6 Å apart. There, at one mean-value k-point, away from Γ, VASP relaxed 13 defect structures with PBEsol, and then, with r²SCAN, the best at each charge that the defect held. A relaxation stops, often at its first step in the second functional, once it is predicted to gain under 4 meV more in the first or 8 meV in the second, and that gain is counted. One that runs out of steps may have up to 50 meV left. The size correction (after Kumagai and Oba) uses a static permittivity of 6.5 to 9.9 by axis.", "The remaining notes are on the crystal's structure and ground state.", "The measured crystal that matches it was made under high pressure, and may be only metastable at normal pressure.", "The gap in r²SCAN is typically 20 to 30% too narrow, by our tests."], "caution": "Some of these results are doubtful; see the notes after them.", "structure": {"cell": {"a": 4.177, "c": 6.535}, "sites": [["Li", "4a", 0, 0, 0], ["B", "4b", 0, 0, 0.5], ["O", "8d", 0.3412, 0.25, 0.125]], "relaxed_in": "r²SCAN", "starting_structure": "a measured one from the Crystallography Open Database"}, "values": {"host_band_gap_eV": 9.21, "stable_charges": null, "transition_levels": [{"charges": "+2/+1", "above_valence_band_eV": null, "below_conduction_band_eV": null}, {"charges": "+1/0", "above_valence_band_eV": null, "below_conduction_band_eV": null}, {"charges": "0/-1", "above_valence_band_eV": 1.97, "below_conduction_band_eV": 7.24, "kind": "hole localised at the defect"}], "formation_energy_with_fermi_level_at_valence_band_top_eV": {"+2": 1.01, "+1": null, "0": 1.5, "-1": 3.48}, "formation_energy_with_fermi_level_in_mid_gap_eV": -1.13, "growth_for_these_energies": {"favours_the_defect": "most", "chemical_potentials_from_elements_at_0_K_eV": {"Li": -3.12}, "in_equilibrium_with": ["O₂ gas at 1000 K and 1 bar", "solid Li₃B₇O₁₂ from the Materials Project"]}, "opposite_growth": {"chemical_potentials_from_elements_at_0_K_eV": {"Li": -1.09}, "in_equilibrium_with": ["solid B₆O from the Materials Project", "solid Li₃BO₃ from the Materials Project"], "adds_to_formation_energy_eV": 2.03}, "unpaired_electrons": {"+2": 1, "+1": 0, "0": 1, "-1": 0}, "capture_of_a_carrier": {"charge_before": 0, "captures": "electron", "zero_phonon_line_eV": 7.24, "relaxation_energy_eV": 1.6, "mean_phonon_energy_meV": 113, "huang_rhys_factor": 14.2, "classical_barrier_to_nonradiative_capture_eV": 4.95, "emission_peak_if_radiative_eV": 5.64, "emission_width_at_300_K_eV": 1.01}}, "ground_state": {"method": "r²SCAN", "program": "our DFT code", "energy_above_hull_meV_per_atom": 0, "magnetic_order": "none"}, "notes_on_the_results": {"notes": ["Aligned by the mean electrostatic potential, HSE06's valence-band top lies 0.90 eV below r²SCAN's, and its conduction-band bottom 0.20 eV above r²SCAN's, whose gap is 8.11 eV with the supercell's settings. Unless it is said below, a deep level stays put while those edges move, so its depth changes by that edge's shift.", "The charges' crossing (+2/−1) lies 0.82 eV above the valence-band top. At the level (0/−1) the hole is localised on a single O (one with 2 B and 1 Li neighbours). Its energy is taken from the orbital that it empties, in the distorted cell with that orbital filled, since r²SCAN would spread it out, and moves with the valence-band top from r²SCAN to HSE06.", "At a charge of −1, its 4 nearest O (at first 1.95 Å away) move about 0.05 Å outwards. At a charge of +2, with one unpaired electron and 82% of the atoms' spin on two O, its 4 nearest O (at first 1.95 Å away) move by up to 0.5 Å inwards, and two O have formed a bond of 1.35 Å. At a charge of 0 the defect has the localised hole. 76% of its orbital is on one O, with 10% on another O nearby. The first O's 2 bonds to B, of 1.45 Å, lengthen by between 0.10 and 0.14 Å, and its bond to Li, of 1.87 Å, lengthens by 0.08 Å.", "At a charge of 0 the defect can capture an electron from the conduction-band bottom, which frees 7.24 eV. The atoms then move, by 1.5 amu^½ Å in mass-weighted distance, and give 1.60 eV to phonons, so the emission peaks at 5.64 eV. Of that relaxation, 0.44 eV is the correction for the cell's size, mostly for the ions' polarisation beyond it. The motion and its forces are only those within the cell. By the forces that set off that motion, the phonons' mean energy is 113 meV, and so the Huang–Rhys factor is 14. That makes the band 1.00 eV wide at half its height in the cold, and 1.01 eV at 300 K. The two states' parabolas cross 4.9 eV up, which is the classical barrier to capture without light. Any error in HSE06's gap passes into these energies. Stiff modes rule the phonons' mean energy, so the Huang–Rhys factor is a lower bound. In our tests in GaN, this method's emission peaks were 0.15 to 0.9 eV too low.", "The closed shell at a charge of +1 came out unstable beside a stable open one, from whose structure it wasn't started. So a lower form or spin of it may have been missed, and its energy and levels aren't settled. By this method a hole also traps itself in the perfect crystal, by 0.89 eV, so no more than the rest of its depth binds it to the defect.", "These numbers aren't settled, and are only for information. The charges that came out stable are +2, 0 and −1. With the Fermi level at the valence-band top, the formation energy came out at 1.93 eV at a charge of +1. Counted from the valence-band top, the runs put the level (+2/0) at 0.25 eV.", "O₂ is taken as no richer than at 1000 K and 1 bar, and all else is at 0 K. With the Fermi level less than 5.74 eV below the conduction-band bottom its energy is below zero, so it would form until it had pushed the Fermi level back.", "Its structure at a charge of +1 isn't described here, and may differ by bonds that are broken or made. HSE06 often makes so wide a gap too narrow, by a few tenths of an eV or, in the widest, by over 2 eV, so levels may lie further from one edge or both than is given, and one just inside the true gap may be missed. The edges' error also passes into the formation energies of charged states, and of those with a shallow or localised carrier."]}, "run_times": {"this_property": ["Our DFT code, r²SCAN single point (8 atoms, 144 k-points): 5 s on 4 vCPUs (AMD EPYC).", "Our DFT code, HSE06 single point with band energies (8 atoms, 5×5×5 k-mesh, bands at 3 k-points): 12 s on 16 vCPUs (AMD EPYC).", "Our DFT code, r²SCAN single point with band energies (8 atoms, 7×7×7 k-mesh, bands at 4 k-points): 5 s on 4 vCPUs (AMD EPYC).", "Our DFT code, r²SCAN DFPT Γ-point phonons, permittivity and Born charges with their ground state (8 atoms, 144 k-points, further k-points of its own for the field's response): 16 s on 4 vCPUs (AMD EPYC).", "pydefect, finite-size charge corrections, 19 runs: 2 to 3 s each on 4 vCPUs (AMD EPYC), summing to 52 s.", "Its runs, timed or not, include those on the perfect crystal, and any on an element, but not those behind its hull of competing phases."]}}